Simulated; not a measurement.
{"film": "amorphous Ga–Zn oxide (Ga:Zn = 1:5)", "defect": "one added H", "series": "Added H atoms in amorphous Ga–Zn oxide (Ga:Zn = 1:5), from site to site", "method": "Plane-wave PAW DFT in our DFT code, at the one k-point (¼, ¼, ¼) and at the film's own fixed lattice. r²SCAN found the structures, with the middle of a smooth cutoff at 330 eV in the searches and then at 540 eV. HSE06, DD-PBE0 and HISS are single points at those structures, at 510 eV. DD-PBE0 has 1/ε∞ = 0.288 of exact exchange, by the film's calculated ε∞, and HISS is a double range-separated hybrid. An even number of electrons was relaxed without spin, and then tested for a lower magnetic state in r²SCAN, but in the hybrids only at saddles with a narrow gap. \"HSE06, relaxed\" is no single point, but has each structure converged again in HSE06. At each charge DFT relaxed starting structures about the site, and for a full shell that stayed there a learned potential proposed more. The lowest form at the site was taken, which needn't be the lowest in the cell. Where hops were searched, it then settled, step by step, into any lower minimum that it reaches with its electrons kept, either over less than 0.2 eV or, if that minimum is no hop away, by a way no higher than its lowest hop. Values are for the settled form unless they say otherwise. H was searched throughout one sphere, of radius 3.5 Å about an O, so its forms lie at different places. At +1 it's a hydroxyl. At −1 it was searched as H⁻ on metal, and separately as a hydroxyl beside two electrons that metals trap within 4.2 Å of the H, and a level takes the lower of those in each method unless it says otherwise. That second search mostly began by drawing two metals together as the O between them made way. It had no learned potential, hops or settling, so how fast its form arises is unknown, and charge 0 wasn't started from it. A formation energy has the Fermi level at the conduction edge, counts O from ½O₂ and H from ½H₂ at rest, and has Kumagai and Oba's correction for a charge's images. A level (q/q′) is the Fermi level at which those charges tie. Levels are counted from the same method's conduction edge in the perfect cell, with its atoms at rest, so a negative one is in the gap and a positive one in the band. That edge is at Γ, from a 2×2×2 mesh. Electrons that spread over more than a quarter of the atoms are the band's, and give no value. Atoms' shares and charges, lengths and harmonic wavenumbers are r²SCAN's. A free energy adds the ideal gas and three modes for each atom that comes or goes, and no other change in the film's vibrations or edges. To see whether the glass itself had relaxed, each full shell's form was undone, with any missing O put back in the best of up to 25 holes. A form one hop away wasn't, and may include such a gain. It's the end of one of the lowest few hops, and others may end lower. In, Ga and Zn count as bonded to O within 2.65, 2.35 and 2.5 Å, and to H within 2.45, 2.2 and 2.25. A bond to O is broken or made if it passes that by 0.15 Å on both sides. Coordinates are in Å from the O, the vacant site, the H or the middle of two H.", "film's_making": "The film is modelled by 7 cubic, periodic and stoichiometric cells of 150 atoms, with no surface and no hydrogen of their own. A learned potential cooled each from a melt, at 30 K/ps from 1,900 to 700 K, at no pressure. Most compositions were cooled more slowly, but those like this one then tend to crystallise. 1 more of this film's cells was dropped for beginning to crystallise. r²SCAN relaxed the cells to zero pressure, though a cube keeps a shear stress of about 1 GPa, and aged them: it put a vacancy (neutral, and +2) or a proton at each O, or a hydride beside each metal atom, relaxed, undid that and relaxed again, and kept any form that was over 0.04 eV lower with no O–O or metal–metal bond. A wider search can still find lower ones. A sputtered or ALD film isn't made so, and its structure may differ.", "known_errors": "At 34 sites r²SCAN's search was repeated with twice the effort and another seed. Of their 60 forms, 49 kept their energy within 0.05 eV. Seven came out lower, by up to 0.4 eV (about 30% of r²SCAN's gap), and four higher, by up to 0.75. Forms in five compositions were relaxed again in cells eight times as large, in r²SCAN at the lower cutoff and with no new search. Some bare vacancies then gave their electrons to the band, and fell by 0.4 to 1.5 eV (30% of r²SCAN's gap or more), so the small cell can hold forms that a film wouldn't. They were all three neutral ones whose filled level lay within 0.3 eV of the conduction edge, three of 13 from there to 0.7, and seven of nine at +1 within 0.6, but none of 13 deeper forms. With electrons kept at the defect, 39 levels moved by 0.05 eV (root mean square; 4% of that gap), and 81 formation energies by 0.06, but 20 others, in which more than five atoms move over 0.5 Å, by 0.18 (15%). At the same structures, 16 r²SCAN levels differed in VASP by 0.04 eV, and 40 formation energies by 0.07 (root mean squares; 3 and 5% of the gap). From each method's conduction edge, 29 levels lay on average 0.57 eV higher in r²SCAN than in the RPA with G₀W₀'s edge, and 0.40 higher in HSE06 (19 and 14% of G₀W₀'s gap). DD-PBE0's and HISS's differed from the RPA's by 2 and 5% of it (root mean squares), though their gaps are 17% wider. Those tests were made before the hydroxyl was searched at −1. With about twice the starts its energy stayed within 0.05 eV at 17 of 24 sites, fell at six, by up to 0.3 eV (about 25% of r²SCAN's gap), and rose at one, by 0.4. A site then also starts from the whole cell's other minima, which lowered about one in eight, by a median of 0.3 eV and up to 1.2. Others may be missed by as much. In cells eight times as large, 20 forms with two electrons trapped beside one H were relaxed again too. Five of the nine whose filled level lay over r²SCAN's conduction edge or within 0.3 eV of it gave them to the band, but none of 11 deeper ones. With their electrons kept, their levels moved by 0.05 eV (root mean square; 3% of r²SCAN's gap). With the hydroxyl, 13 r²SCAN levels differed in VASP by 0.02 eV (2% of the gap), and 11 lay on average 0.57 eV over the RPA's, HSE06's 0.36 over, DD-PBE0's 0.04 under and HISS's 0.06 over (19, 12, 1 and 2% of G₀W₀'s gap). The correction for images puts its whole charge at the H, which by a model of two point charges lowers its level by about 0.02 eV.", "lab_check": "We found no measured thermodynamic level or formation energy of this defect in an amorphous film, so those and their trends with composition are unchecked. r²SCAN and HSE06 make H a shallow donor in crystalline ZnO, In₂O₃ and β-Ga₂O₃, as H or muonium is observed to be, while DD-PBE0 and HISS put its (+1/−1) level 0.3 eV under β-Ga₂O₃'s conduction edge. In dense amorphous InGaZnO₄ each method makes the lowest H⁺ stabler than the lowest H⁻ up to the conduction edge, in all eight cells, and in HSE06 no neutral atom was stable at any of 58 sites, as measured carriers and muons imply. A hydroxyl beside two trapped electrons, which was searched after that check, is stabler than the cell's lowest H⁺ at the edge in one of them in DD-PBE0 and HISS, and in none in r²SCAN or HSE06. With no bar set, H⁻'s filled level there (at the 50 or so sites where it stood out from the valence band) was on average 27% shallower in HSE06 than a measured state that grows with H but may be OH's, and 3 to 6% deeper in HISS and DD-PBE0. Five of hydrogen's harmonic wavenumbers in crystalline ZnO and In₂O₃ were 5.3% from measured ones in r²SCAN (root mean square, with the stretches' anharmonicity taken out), which just misses our bar of 5%. HSE06's gap of amorphous InGaZnO₄ is 21% under measured ones, and DD-PBE0's and HISS's are 8 to 9% over.", "cell": {"atoms": "Ga12 Zn60 O78", "side_Å": 12.43, "film's_density_g/cm³": 5.27}, "site": "cell 2, site 108, an O that was chosen at random, apart from its cell's others", "cell's_gap_eV": {"r²SCAN": 1.29, "HSE06": 2.49, "DD-PBE0": 3.56, "HISS": 3.38, "HSE06, relaxed": 2.52}, "calculated_static_permittivity_in_the_correction": 11.1, "charges": [{"charge": "+1", "starting_structures": "62, of which 16 went to another place or bonding", "hydrogen_is": "a hydroxyl", "hydrogen": [{"nearest_O_Å": 0.968, "next_O_Å": 2.65, "between_those_O_Å": 3.43, "nearest_O's_metals": "Zn at 1.99 Å (4 O), Zn at 2.09 Å (4 O), Zn at 2.10 Å (4 O)", "Bader_charge_e": 0.57}], "from_the_chosen_site_Å": 2.74, "film's_change": {"furthest_move": "Zn by 0.22 Å"}, "atoms_within_3.5_Å_xyz": "H 0.00 0.00 0.00; O -0.83 -0.39 -0.31; Zn -1.01 -1.99 0.85; Zn -2.42 0.96 -0.12; Zn -0.77 -0.95 -2.33; O 2.57 -0.67 0.06; O -1.23 2.55 0.40; O 1.17 -1.50 -2.28; Zn 2.30 0.17 -1.87; O 0.79 -2.70 0.96; Ga 0.36 2.61 1.45; O 0.26 1.36 2.73; Zn 1.84 -2.42 -0.69; Zn 2.17 -1.76 2.02; O 1.78 2.94 0.35", "H's_wavenumbers_cm⁻¹": [3711, 812, 723], "formation_energy_eV": {"r²SCAN": -0.89, "HSE06": -0.66, "DD-PBE0": -0.25, "HISS": -0.43, "HSE06, relaxed": -0.66}, "of_which_the_images'_correction_in_r²SCAN_eV": 0.15, "to_add_for_a_free_energy_eV": {"for its H, against 0.05 bar of H₂": {"100 °C": 0.44}}}, {"charge": "0", "searched_without": "any start from the hydroxyl beside trapped electrons, which with one electron may be a form too, and the lowest", "starting_structures": "2, of which 1 trapped their charge elsewhere in the film and 1 gave electrons to the conduction band", "no_form": "r²SCAN found none here, and the hybrids weren't tried."}, {"charge": "−1", "searched_as": "H⁻ on metal", "starting_structures": "45, of which 4 went to another place or bonding and 3 gave electrons to the conduction band", "hydrogen_is": "H on metal", "hydrogen": [{"nearest_O_Å": 2.681, "its_metals": "Zn at 1.64 Å (3 O), Zn at 1.78 Å (3 O), Zn at 1.95 Å (3 O)", "Bader_charge_e": -0.47}], "from_the_chosen_site_Å": 2.73, "film's_change": {"furthest_move": "Zn by 1.75 Å", "move_over_0.5_Å": "1 Zn and 1 O", "bonds_broken": "2 Zn–O", "bonds_made": "1 Zn–O"}, "atoms_within_3.5_Å_xyz": "H 0.00 0.00 0.00; Zn -0.09 1.61 -0.32; Zn 0.50 -1.39 -1.00; Zn 1.14 -0.53 1.49; O 1.63 -2.08 0.45; O -0.16 -0.12 2.77; O -1.16 -2.23 -1.22; O -1.98 1.86 -0.93; O 1.15 2.16 -1.64; O 2.11 -0.84 -1.96; O -0.43 2.81 1.18; O 2.68 0.60 1.41; Zn -1.91 -0.77 2.62; Zn -0.26 1.82 2.82; Ga 2.43 0.99 -2.29", "H's_wavenumbers_cm⁻¹": [1609, 894, 672], "formation_energy_eV": {"r²SCAN": 0.06, "HSE06": -0.23, "DD-PBE0": -0.71, "HISS": -0.69, "HSE06, relaxed": -0.24}, "of_which_the_images'_correction_in_r²SCAN_eV": 0.13, "to_add_for_a_free_energy_eV": {"for its H, against 0.05 bar of H₂": {"100 °C": 0.31}}}, {"charge": "−1", "searched_as": "a hydroxyl beside two trapped electrons", "starting_structures": "85, of which 20 gave electrons to the conduction band, 11 went to another place or bonding and 6 trapped their charge elsewhere in the film", "hydrogen_is": "a hydroxyl", "hydrogen": [{"nearest_O_Å": 0.97, "next_O_Å": 2.76, "between_those_O_Å": 2.92, "nearest_O's_metals": "Zn at 1.98 Å (4 O), Zn at 2.02 Å (4 O), Zn at 2.06 Å (4 O)", "Bader_charge_e": 0.57}], "trapped_electrons": {"of_the_highest_filled_level": "Zn with 2 O has 26% (and gains 0.68 e), Zn with 3 O has 17% (and gains 0.47 e)", "closest_of_those_metals": "Zn–Zn at 2.41 Å, against 3.16 in the perfect film"}, "from_the_chosen_site_Å": 3.35, "film's_change": {"furthest_move": "O by 2.82 Å", "move_over_0.5_Å": "6 O and 8 Zn", "bonds_broken": "1 Ga–O and 11 Zn–O", "bonds_made": "1 Ga–O and 10 Zn–O"}, "atoms_within_3.5_Å_xyz": "H 0.00 0.00 0.00; O 0.48 -0.84 0.06; Zn 1.88 -0.81 -1.45; Zn -0.77 -2.36 -0.38; Zn 0.83 2.39 -0.58; Zn 1.84 -1.08 1.49; O 2.17 1.10 -1.31; O -1.68 -1.56 -1.82; Zn -0.62 1.85 2.39; O 1.05 2.49 1.58; O -2.28 0.87 2.09; O -1.91 -2.31 1.22; Zn -3.06 -0.79 1.24; Zn -1.47 2.96 -1.01", "H's_wavenumbers_cm⁻¹": [3628, 800, 692], "trapped_electrons'_Kohn–Sham_level_eV": {"r²SCAN": -0.39, "HSE06": -1.02, "DD-PBE0": -1.95, "HISS": -1.47, "HSE06, relaxed": -1.03}, "formation_energy_eV": {"r²SCAN": 0.32, "HSE06": 0.07, "DD-PBE0": -0.35, "HISS": -0.15, "HSE06, relaxed": 0.06}, "of_which_the_images'_correction_in_r²SCAN_eV": 0.05, "relaxed_at_+1,_in_r²SCAN_at_the_lower_cutoff": {"over_the_form_given_at_+1_eV": 0.66, "film's_furthest_atom_from_its_first_place_Å": 2.78}}], "level_(+1/−1)_from_the_conduction_edge_eV": {"r²SCAN": 0.47, "HSE06": 0.22, "DD-PBE0": -0.23, "HISS": -0.13, "HSE06, relaxed": 0.21}, "that_level_with_each_form_at_−1_eV": {"searched as H⁻ on metal": {"r²SCAN": 0.47, "HSE06": 0.22, "DD-PBE0": -0.23, "HISS": -0.13, "HSE06, relaxed": 0.21}, "searched as a hydroxyl beside two trapped electrons": {"r²SCAN": 0.61, "HSE06": 0.37, "DD-PBE0": -0.05, "HISS": 0.14, "HSE06, relaxed": 0.36}}, "stable_charge_at_the_conduction_edge,_before_any_hop": {"r²SCAN": "+1", "HSE06": "+1", "DD-PBE0": "−1", "HISS": "−1", "HSE06, relaxed": "+1"}, "those_methods_agree_on_it": false, "notes": ["In the second form at −1, the film doesn't go back once the defect is undone, but in r²SCAN stays 0.51 eV over where it began."], "note_on_the_runs": "A run of rough relaxations has up to four, with the time of all and the steps of the longest.", "run_times": ["rough r²SCAN relaxations of a search, in our DFT code, 58 runs (150 to 151 atoms): 48 to 2,130 s each on 4 vCPUs (AMD EPYC, Intel Xeon).", "relaxations with a learned potential, and not DFT, 2 runs (151 atoms): 4 to 6 s each on one shared H100.", "r²SCAN relaxation and single point, in our DFT code, 6 runs (150 to 151 atoms): 121 to 615 s each on 8 vCPUs (AMD EPYC, Intel Xeon).", "single points in HSE06, DD-PBE0, HISS, with the search for lower states, in our DFT code, 4 runs (150 to 151 atoms): 36 to 46 s each on one H100.", "HSE06 relaxation and single point, in our DFT code, 4 runs (150 to 151 atoms): 19 to 22 s each on one H100.", "r²SCAN force constants by finite differences, in our DFT code, 3 runs (151 atoms): 146 to 302 s each on 8 vCPUs (AMD EPYC).", "the molecule H₂ in each method, in our DFT code (2 atoms): 46 s on one H200.", "single points in r²SCAN, HSE06, DD-PBE0, HISS, with the search for lower states, in our DFT code (150 atoms): 101 s on one H100.", "single points in HSE06, with the search for lower states, in our DFT code (150 atoms): 35 s on one H100."]}